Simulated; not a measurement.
{"material": "amorphous Mg₀.₇Lu₀.₃O₁.₁₅ on GaN", "family": "amorphous insulators on GaN and silicon carbide", "design": {"channel": "GaN", "host": "Mg", "guest": "Lu", "share": 0.3, "nitrogen": 0}, "what": "one cell of amorphous Mg₀.₇Lu₀.₃O₁.₁₅", "formula": "Lu16Mg38O62", "method": "Quenched from the melt with the learned potential PET-MAD, which also gave the vibrations, and relaxed with its cell in r²SCAN (our DFT code). The gap with vibrations is from one snapshot, so its difference from the gap at rest is noisy. A gap is at Γ. It passes over one filled level for every 20 anions, and up to as many empty ones that are spread over fewer than ten atoms. The optical permittivity is from r²SCAN in VASP.", "check_against_measurements": {"summary": "Barriers for holes were compared with 18 photoemission values from three groups, mostly of simple oxides on GaN. A change of insulator within one group's values was 0.63 eV off, against 1.03 eV for predicting no change, but among the metal oxides alone it was hardly better than predicting no change. Barriers for electrons failed the same check (1.6 eV off, no better than no change), and oxynitrides, the interface's own dipole and the other properties are unchecked.", "properties": {"barrier for holes": {"bar": "missed, with an error in a change of 0.63 eV, where 0.5 was allowed and predicting no change gives 1.03", "least_change_taken_as_resolved": "0.65 eV"}}, "failed": {"barrier for electrons": "an error in a change of 1.63 eV, against a bar of 0.50 and 1.60 for predicting no change"}}, "known_limit": "Against 12 measured cases on GaN and SiC, ten of this method's conduction edges were within about 0.8 eV, as often high as low. MgO's was about 3 eV too low, and that of an oxide of Al and Ti 1.5 eV too high. So a change in the barrier for electrons between insulators was no better than predicting none.", "caveats": ["By our own rule, a cell is partly crystallised if its cations' strongest Bragg peak is over half a perfect crystal's. Glassy ones have 0.15 to 0.4 of it, and some lie between.", "The hybrid's gaps of these glasses can miss those of real films by about 2 eV either way. Silica's is 9.9 eV against a measured 8.9 (Afanas'ev and Stesmans, 2000), and MgO's barriers on GaN are 2.3 eV for holes and 0.1 for electrons, against a measured 1.2 and 2.8 (Supardan and colleagues, 2019)."], "quench_ps": 13.8, "partly_crystallised": false, "density_g_cm3": 5.348, "optical_permittivity_zz": 3.183, "gap_ev": {"r2scan": 3.397, "hse06": 4.465, "dielectric_dependent_pbe0": 5.806, "dielectric_dependent_pbe0_with_vibrations": 5.439}, "cations": {"Lu": {"anions_around": 5.75, "median_bond_angstrom": 2.21}, "Mg": {"anions_around": 4.474, "median_bond_angstrom": 2.013}}, "largest_force_left_ev_angstrom": 0.052, "structure_from_learned_potential": {"lattice_angstrom": [[11.373, 0.0, 0.0], [0.0, 11.373, 0.0], [0.0, 0.0, 11.373]], "sites_fractional": [["O", 0.3061, 0.6657, 0.0632], ["Mg", 0.0918, 0.2731, 0.2405], ["O", 0.9884, 0.0419, 0.8618], ["Lu", 0.137, 0.03, 0.9835], ["Lu", 0.4999, 0.98, 0.633], ["O", 0.0709, 0.6131, 0.1115], ["Mg", 0.0498, 0.0042, 0.2634], ["Lu", 0.1989, 0.3478, 0.9556], ["Lu", 0.5754, 0.6102, 0.6892], ["O", 0.3345, 0.521, 0.2845], ["O", 0.9758, 0.6853, 0.855], ["Mg", 0.7802, 0.3474, 0.6954], ["O", 0.739, 0.7337, 0.3235], ["O", 0.5737, 0.636, 0.1217], ["Mg", 0.4181, 0.8957, 0.392], ["O", 0.6166, 0.4184, 0.696], ["O", 0.8129, 0.5845, 0.0939], ["Mg", 0.9405, 0.856, 0.8972], ["O", 0.0489, 0.9352, 0.425], ["O", 0.2182, 0.1729, 0.6181], ["O", 0.4914, 0.2752, 0.4033], ["Mg", 0.8435, 0.596, 0.9257], ["O", 0.2024, 0.6688, 0.4953], ["Lu", 0.3545, 0.5537, 0.4716], ["O", 0.1259, 0.1113, 0.1501], ["O", 0.4056, 0.2085, 0.1177], ["Lu", 0.6603, 0.8413, 0.8498], ["Lu", 0.8598, 0.3005, 0.9601], ["O", 0.4009, 0.0161, 0.7909], ["Mg", 0.6124, 0.1455, 0.8349], ["Mg", 0.3993, 0.1241, 0.9567], ["Lu", 0.0718, 0.1958, 0.7414], ["Mg", 0.2757, 0.7638, 0.6357], ["O", 0.6621, 0.927, 0.1897], ["O", 0.5712, 0.0809, 0.9896], ["Mg", 0.2947, 0.1043, 0.2057], ["O", 0.2893, 0.7394, 0.8216], ["O", 0.1663, 0.8602, 0.2386], ["O", 0.578, 0.8069, 0.6781], ["Mg", 0.5572, 0.3985, 0.8566], ["Mg", 0.8906, 0.3403, 0.4493], ["O", 0.4128, 0.7506, 0.3093], ["Mg", 0.8004, 0.989, 0.1027], ["O", 0.9796, 0.0847, 0.6149], ["Mg", 0.488, 0.5999, 0.2656], ["O", 0.2066, 0.3772, 0.1372], ["Mg", 0.355, 0.1771, 0.7398], ["Mg", 0.0349, 0.7791, 0.1562], ["Mg", 0.9137, 0.0502, 0.4618], ["O", 0.6608, 0.0091, 0.7433], ["O", 0.7921, 0.4557, 0.3396], ["O", 0.0348, 0.3155, 0.8841], ["Mg", 0.0555, 0.5756, 0.4748], ["Mg", 0.7381, 0.8211, 0.5995], ["O", 0.2301, 0.1762, 0.8795], ["O", 0.2904, 0.3943, 0.5294], ["O", 0.0019, 0.6822, 0.342], ["O", 0.4707, 0.1713, 0.6107], ["O", 0.0422, 0.4193, 0.3853], ["Mg", 0.3299, 0.5728, 0.782], ["Mg", 0.0282, 0.4667, 0.7508], ["O", 0.1864, 0.5021, 0.8458], ["Mg", 0.3699, 0.8783, 0.8818], ["O", 0.415, 0.988, 0.2439], ["O", 0.8535, 0.8519, 0.7311], ["O", 0.7934, 0.8583, 0.9875], ["Mg", 0.0035, 0.7551, 0.6929], ["Mg", 0.5242, 0.9618, 0.0972], ["O", 0.3288, 0.9102, 0.5377], ["Lu", 0.603, 0.2329, 0.0987], ["Mg", 0.6352, 0.3678, 0.347], ["Mg", 0.4651, 0.6568, 0.9907], ["O", 0.5588, 0.9758, 0.447], ["O", 0.3178, 0.9731, 0.0237], ["O", 0.5502, 0.5313, 0.4176], ["Mg", 0.1377, 0.3245, 0.5039], ["O", 0.9547, 0.172, 0.3449], ["O", 0.396, 0.6289, 0.6366], ["Lu", 0.1575, 0.9948, 0.5667], ["Mg", 0.8944, 0.8143, 0.364], ["Mg", 0.8432, 0.2206, 0.223], ["Mg", 0.557, 0.1211, 0.3577], ["O", 0.2474, 0.2179, 0.3439], ["O", 0.5122, 0.8256, 0.9745], ["O", 0.7106, 0.6588, 0.8291], ["Mg", 0.7116, 0.5923, 0.4201], ["O", 0.8025, 0.1558, 0.0692], ["O", 0.745, 0.2967, 0.5302], ["O", 0.6783, 0.2044, 0.271], ["O", 0.8031, 0.9185, 0.4712], ["O", 0.6775, 0.3692, 0.9853], ["O", 0.7331, 0.6493, 0.5773], ["O", 0.9161, 0.9004, 0.2085], ["Lu", 0.3739, 0.3428, 0.2512], ["Lu", 0.1488, 0.6785, 0.9377], ["Lu", 0.7184, 0.75, 0.1382], ["Mg", 0.6632, 0.4921, 0.1037], ["O", 0.4693, 0.2527, 0.8551], ["O", 0.4764, 0.5475, 0.8619], ["O", 0.0137, 0.3369, 0.6276], ["O", 0.8601, 0.462, 0.8089], ["O", 0.7804, 0.2122, 0.804], ["O", 0.9861, 0.5972, 0.6291], ["O", 0.551, 0.4015, 0.1948], ["Lu", 0.8462, 0.045, 0.7368], ["Lu", 0.9391, 0.5145, 0.2263], ["O", 0.1314, 0.8566, 0.6755], ["Mg", 0.6753, 0.8942, 0.3564], ["Lu", 0.3246, 0.8261, 0.1623], ["Mg", 0.2218, 0.549, 0.1641], ["Mg", 0.141, 0.7849, 0.3892], ["Mg", 0.5755, 0.3029, 0.5719], ["Mg", 0.3491, 0.2332, 0.4966], ["Mg", 0.831, 0.6009, 0.7044], ["O", 0.0822, 0.8495, 0.0003], ["O", 0.9428, 0.3434, 0.1465]]}, "structure_after_r2scan": {"lattice_angstrom": [[11.344, -0.052, -0.25], [-0.052, 11.375, 0.267], [-0.25, 0.267, 11.359]], "sites_fractional": [["O", 0.3014, 0.6606, 0.0666], ["Mg", 0.1025, 0.2566, 0.2323], ["O", 0.9843, 0.0417, 0.855], ["Lu", 0.1397, 0.0234, 0.9784], ["Lu", 0.4932, 0.9813, 0.6325], ["O", 0.0655, 0.6095, 0.1132], ["Mg", 0.0536, 0.0018, 0.2588], ["Lu", 0.201, 0.3381, 0.9568], ["Lu", 0.5735, 0.617, 0.6942], ["O", 0.3376, 0.5103, 0.2838], ["O", 0.9688, 0.6851, 0.8511], ["Mg", 0.7557, 0.3443, 0.6932], ["O", 0.7273, 0.743, 0.3282], ["O", 0.5645, 0.6391, 0.1252], ["Mg", 0.4257, 0.893, 0.3945], ["O", 0.6048, 0.4258, 0.6905], ["O", 0.8038, 0.5835, 0.1002], ["Mg", 0.9376, 0.857, 0.8915], ["O", 0.0521, 0.9292, 0.4285], ["O", 0.2177, 0.1802, 0.6072], ["O", 0.5012, 0.2817, 0.3991], ["Mg", 0.8433, 0.5953, 0.9349], ["O", 0.1933, 0.6665, 0.5022], ["Lu", 0.3491, 0.5724, 0.4629], ["O", 0.1352, 0.1049, 0.1383], ["O", 0.4054, 0.2096, 0.1073], ["Lu", 0.6608, 0.841, 0.8471], ["Lu", 0.8576, 0.2994, 0.9591], ["O", 0.3874, 0.0157, 0.7774], ["Mg", 0.6096, 0.1473, 0.8327], ["Mg", 0.3977, 0.1286, 0.9496], ["Lu", 0.0739, 0.1955, 0.7399], ["Mg", 0.2739, 0.7614, 0.6394], ["O", 0.6622, 0.9287, 0.1747], ["O", 0.567, 0.0863, 0.9884], ["Mg", 0.307, 0.0953, 0.1993], ["O", 0.2938, 0.7315, 0.8267], ["O", 0.1639, 0.8565, 0.2385], ["O", 0.5726, 0.8098, 0.6741], ["Mg", 0.5535, 0.395, 0.8547], ["Mg", 0.9003, 0.3524, 0.477], ["O", 0.4029, 0.7337, 0.3327], ["Mg", 0.8021, 0.9874, 0.0937], ["O", 0.9826, 0.0897, 0.6087], ["Mg", 0.4913, 0.5925, 0.2708], ["O", 0.2066, 0.3715, 0.1348], ["Mg", 0.3576, 0.1816, 0.7242], ["Mg", 0.0292, 0.7749, 0.1571], ["Mg", 0.9247, 0.0497, 0.4536], ["O", 0.6554, 0.0121, 0.745], ["O", 0.8015, 0.4659, 0.3651], ["O", 0.0329, 0.3079, 0.8847], ["Mg", 0.0431, 0.5796, 0.4798], ["Mg", 0.7275, 0.8305, 0.5883], ["O", 0.2291, 0.1727, 0.8716], ["O", 0.3265, 0.3888, 0.5283], ["O", 0.9941, 0.6845, 0.3385], ["O", 0.4807, 0.1731, 0.6005], ["O", 0.0494, 0.4248, 0.397], ["Mg", 0.3284, 0.5673, 0.7869], ["Mg", 0.0215, 0.4652, 0.7568], ["O", 0.1829, 0.4994, 0.8499], ["Mg", 0.3659, 0.879, 0.8768], ["O", 0.4159, 0.9638, 0.2339], ["O", 0.8482, 0.8591, 0.7239], ["O", 0.7964, 0.8548, 0.9854], ["Mg", 0.9971, 0.7632, 0.6867], ["Mg", 0.5164, 0.9558, 0.0856], ["O", 0.3269, 0.9091, 0.5323], ["Lu", 0.6109, 0.2224, 0.1122], ["Mg", 0.6511, 0.3679, 0.3474], ["Mg", 0.4541, 0.6609, 0.9873], ["O", 0.5658, 0.984, 0.4537], ["O", 0.3209, 0.9648, 0.0171], ["O", 0.551, 0.5236, 0.433], ["Mg", 0.1577, 0.3388, 0.5184], ["O", 0.9821, 0.1508, 0.3258], ["O", 0.3911, 0.6249, 0.6388], ["Lu", 0.1613, 0.9961, 0.5679], ["Mg", 0.8886, 0.8173, 0.3612], ["Mg", 0.8543, 0.2144, 0.2274], ["Mg", 0.6194, 0.1593, 0.4531], ["O", 0.2633, 0.2024, 0.33], ["O", 0.5147, 0.825, 0.9638], ["O", 0.7077, 0.6576, 0.8355], ["Mg", 0.7115, 0.5981, 0.4298], ["O", 0.7999, 0.1559, 0.0758], ["O", 0.7521, 0.2719, 0.5343], ["O", 0.6976, 0.2033, 0.2923], ["O", 0.8048, 0.928, 0.4622], ["O", 0.6738, 0.3623, 0.9865], ["O", 0.7271, 0.6575, 0.5841], ["O", 0.9169, 0.8996, 0.2042], ["Lu", 0.385, 0.3364, 0.245], ["Lu", 0.1459, 0.6762, 0.9377], ["Lu", 0.7134, 0.7504, 0.1408], ["Mg", 0.6489, 0.4957, 0.086], ["O", 0.4639, 0.2536, 0.8401], ["O", 0.4767, 0.5423, 0.8733], ["O", 0.0237, 0.3479, 0.6288], ["O", 0.8538, 0.46, 0.8137], ["O", 0.776, 0.2113, 0.8062], ["O", 0.9778, 0.6028, 0.6311], ["O", 0.5609, 0.399, 0.1945], ["Lu", 0.8404, 0.0531, 0.7241], ["Lu", 0.9381, 0.51, 0.2322], ["O", 0.1343, 0.8565, 0.6819], ["Mg", 0.6728, 0.9206, 0.3432], ["Lu", 0.3187, 0.8154, 0.1698], ["Mg", 0.2171, 0.5391, 0.1645], ["Mg", 0.1365, 0.7858, 0.3912], ["Mg", 0.511, 0.3696, 0.552], ["Mg", 0.3559, 0.2164, 0.4786], ["Mg", 0.8299, 0.6093, 0.7151], ["O", 0.0823, 0.8435, 0.9976], ["O", 0.9422, 0.345, 0.1497]]}, "run_times": ["r²SCAN and HSE06 on the channel's crystal in our DFT code (4 atoms): 11 s on 16 vCPUs (Intel Xeon).", "melt, quench and vibrations of the glass with PET-MAD, 6 runs (116 atoms): 1,677 to 2,597 s each on 4 vCPUs (AMD EPYC).", "r²SCAN relaxation of the glass in our DFT code, 6 runs (116 atoms): 289 to 1,128 s each on 16 vCPUs (Intel Xeon).", "levels of the glass in our DFT code, once with HSE06 and twice with dielectric-dependent PBE0, 6 runs (116 atoms): 682 to 1,073 s each on 16 vCPUs (Intel Xeon).", "melt and quench of the insulator on the channel with PET-MAD, 10 runs (306 atoms): 702 to 1,964 s each on 16 vCPUs (AMD EPYC, Intel Xeon).", "r²SCAN relaxation of the stack in our DFT code, 10 runs (396 atoms): 523 to 1,174 s each on 16 vCPUs (Intel Xeon)."]}